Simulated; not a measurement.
{"formula": "Ca2CrNbO6", "space_group": "I4/m", "property": "electronic permittivity and Born charges", "method": {"name": "HSE06 perturbation theory, with the ions held, on the structure from r²SCAN+U (U = 1 eV on Cr), in its magnetic order", "program": "dft", "known_error": "In our tests of HSE06 on 15 magnetic insulators, beside four in which it gave no value or didn't finish, the electronic permittivity was typically 6% from the measured one, and no crystal's mean error was much over 10%, except in two compounds of Eu, whose values were 20 and 51% too high."}, "notes": ["The indices and the reflectance, at normal incidence, hold well below the gap and above the vibrations, and the polarisability is by Clausius and Mossotti's relation. A single permittivity is a mean over directions, and the single index and the reflectance follow from the mean electronic permittivity. The principal indices are listed lowest first, and the birefringence is their spread.", "Tensors have x along a and y in the plane of a and b, and a Born tensor is that of the atom at its site's listed position, with a row for each direction of the field. An element's sites are numbered in the structure's order.", "The remaining notes are on the crystal's structure and ground state.", "In our tests on oxides, the gap in r²SCAN with a U missed measured ones by 0.5 eV on average, and was about as often too wide as too narrow.", "r²SCAN+U can choose the wrong magnetic order, or give one to a crystal that really has none."], "caution": "Some of these results are doubtful; see the notes after them.", "structure": {"cell": {"a": 5.422, "c": 7.849}, "sites": [["Ca", "4d", 0, 0.5, 0.25], ["Cr", "2a", 0, 0, 0], ["Nb", "2b", 0, 0, 0.5], ["O", "4e", 0, 0, 0.2493], ["O", "8h", 0.1882, 0.3115, 0]], "relaxed_in": "r²SCAN+U (U = 1 eV on Cr)", "starting_structure": "a calculated one from the Open Quantum Materials Database"}, "values": {"electronic_permittivity": 4.68, "refractive_index": 2.16, "principal_refractive_indices": [2.155, 2.155, 2.181], "birefringence": 0.026, "reflectance_below_the_gap": 0.135, "electronic_polarisability_Å3_per_formula_unit": 15.2, "electronic_permittivity_tensor": [[4.64, 0, 0], [0, 4.64, 0], [0, 0, 4.76]], "born_charges_e": [{"site": "Ca", "mean": 2.49, "tensor": [[2.4, -0.06, 0], [0.06, 2.4, 0], [0, 0, 2.67]]}, {"site": "Cr", "mean": 3.9, "tensor": [[3.92, 0.33, 0], [-0.33, 3.92, 0], [0, 0, 3.84]]}, {"site": "Nb", "mean": 7.2, "tensor": [[7.19, -0.61, 0], [0.61, 7.19, 0], [0, 0, 7.22]]}, {"site": "O1", "mean": -2.65, "tensor": [[-1.64, -0.02, 0], [0.02, -1.64, 0], [0, 0, -4.66]]}, {"site": "O2", "mean": -2.69, "tensor": [[-3.49, -1.29, 0], [-1.51, -2.83, 0], [0, 0, -1.77]]}]}, "ground_state": {"method": "r²SCAN+U", "program": "dft", "energy_above_hull_meV_per_atom": 27, "magnetic_order": "antiferromagnetic"}, "notes_on_the_results": {"notes": ["The structure's stability wasn't tested in HSE06. In r²SCAN+U a vibration at Γ is imaginary, at 124i cm⁻¹.", "The remaining notes are on the crystal's structure and ground state.", "The crystal lies 27 meV per atom above another structure of this formula, one from our own calculations in space group P2_1/c."]}, "run_times": {"this_property": ["HSE06 single point (20 atoms, 36 k-points, spin-polarised): 50 s on 16 vCPUs (Intel Xeon).", "HSE06 DFPT permittivity and Born charges with their ground state (20 atoms, 36 k-points, further k-points of its own for the field's response, spin-polarised): 5.0 min on 32 vCPUs (Intel Xeon).", "Together these used 2.9 vCPU-hours."]}}